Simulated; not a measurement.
{"formula": "ScNiSi3", "space_group": "Cmmm", "property": "surface energy and work function", "of": {"face": "(0 1 0)", "termination": "2 Si, with Ni at 1.13 Å beneath it as cut"}, "method": {"name": "r²SCAN on a slab", "program": "dft", "known_error": "In our r²SCAN tests, work functions were 0.2 eV too low on average and up to 0.7 (37 faces of 16 crystals), and five elements' mean surface energies within 21% of measurement; compounds' are untested."}, "notes": ["The surface stress is rough: in our test on one face of a metal, it went from 0.8 to 1.9 N/m with the mesh and the thickness.", "The cut breaks 13.7 Si–Si (2.35 to 2.36 Å) bonds per nm², for the two new faces together.", "The slab is bare and stoichiometric. A learned potential (PET-OMat) chose its cut and starting positions, from which r²SCAN relaxed it. A reconstruction may have been missed, and no other thickness was tried."], "structure": {"cell": {"a": 3.835, "b": 20.594, "c": 3.82}, "sites": [["Sc", "4i", 0, 0.1695, 0], ["Ni", "4j", 0, 0.3877, 0.5], ["Si", "4i", 0, 0.4429, 0], ["Si", "4j", 0, 0.0573, 0.5], ["Si", "4j", 0, 0.2818, 0.5]], "relaxed_in": "r²SCAN", "starting_structure": "a calculated one from the Materials Project", "slab": {"atoms": 40, "thickness_A": 20.6, "surface_cell": {"a": 5.41, "b": 5.41, "gamma": 89.8}}}, "values": {"surface_energy_J_per_m2": 2.11, "work_function_eV": 5.43, "tensile_surface_stress_averaged_over_directions_N_per_m": 4.3, "outer_atoms_move_out_from_slab_middle_A": {"Si": 0.18}}, "ground_state": {"method": "r²SCAN", "program": "dft", "energy_above_hull_meV_per_atom": 0, "magnetic_order": "none"}, "notes_on_the_results": {"notes": ["Relaxing doubles the face's cell."]}, "run_times": {"this_property": ["The learned potential PET-OMat, first guess at the structure, which DFT may not use (10 atoms): 11 s on 4 vCPUs (Intel Xeon).", "The learned potential PET-OMat, screening and relaxations of candidate slabs, 3 runs (at most 112 atoms): from 49 s (1 face) to 4.8 min (14 faces) on 16 vCPUs (AMD EPYC), summing to 6.4 min.", "r²SCAN relaxation in a fixed cell, 3 runs (cell with vacuum): from 39 s (40 atoms, 49 k-points, 5 steps) to 52 s (30 atoms, 40 k-points, 5 steps) on 16 vCPUs (AMD EPYC), summing to 2.3 min.", "r²SCAN single point, 5 runs: from 22 s (20 atoms, 700 k-points) to 63 s (50 atoms, 50 k-points, cell with vacuum) on 16 vCPUs, summing to 3.6 min.", "r²SCAN single point (10 atoms, 1,300 k-points): 46 s on 4 vCPUs (AMD EPYC 9R45).", "Together these used 3.4 vCPU-hours.", "These runs were for 3 cuts of its faces together."]}}